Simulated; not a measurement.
{"formula": "EuPuF6", "space_group": "R-3m", "property": "electric field gradients and quadrupole couplings", "method": {"name": "r²SCAN+U (U = 1 eV on Pu)", "program": "dft", "known_error": "In our tests on 74 crystals, none a known magnet or with a U, 83 quadrupole couplings lay typically 10% from the measured ones, but small ones can be far off, and in four salts with nearly degenerate d orbitals Fe's Mössbauer splittings were mostly 1.6 to 3 times too large."}, "notes": ["The gradients are for atoms at rest. Vzz is the tensor's principal value of largest size.", "Spin–orbit coupling is left out, which can move the gradients at and beside Eu and Pu. In our tests it moved some heavy elements' by next to nothing, and Bi's in Bi₂Se₃ by over half.", "The gradients are those of the magnetic state, whose order, uneven filling of the orbitals or slight distortion can give a site a gradient or an asymmetry that the structure's symmetry forbids. Where it makes a site's atoms differ, the largest is given.", "The remaining notes are on the crystal's structure and ground state.", "r²SCAN can make the volume of a compound of divalent Eu 5% too small. It also binds trivalent Eu too weakly, by about 0.6 eV for each Eu atom beyond its usual error, in our test against measurement.", "r²SCAN+U can choose the wrong magnetic order, or give one to a crystal that really has none."], "caution": "The crystal's structure or ground state is in some doubt; see the notes after the results.", "structure": {"cell": {"a": 6.313, "c": 16.251}, "sites": [["Eu", "3a", 0, 0, 0], ["Pu", "3b", 0, 0, 0.5], ["F", "18h", 0.1614, 0.8386, 0.5844]], "relaxed_in": "r²SCAN+U (U = 1 eV on Pu)", "starting_structure": "a calculated one from the Alexandria database"}, "values": {"sites": {"Eu": {"Vzz_1e21_V_per_m2": null}, "Pu": {"Vzz_1e21_V_per_m2": null}, "F": {"Vzz_1e21_V_per_m2": 3.95, "asymmetry": 0.06, "Vzz_axis": "along its bonds to Eu and Pu"}}}, "ground_state": {"method": "r²SCAN+U", "program": "dft", "energy_above_hull_meV_per_atom": 121, "magnetic_order": "ferromagnetic"}, "notes_on_the_results": {"notes": ["In 10²¹ V/m², Vzz comes out as −1.3 (asymmetry 0.00) at Eu. That isn't given as a value, since the f shell isn't half full, and this calculation can't be relied on for which of its orbitals are filled.", "In 10²¹ V/m², Vzz comes out as −15.4 (asymmetry 0.00) at Pu. That isn't given as a value, since the f shell may be partly filled, and this calculation can't be relied on for which of its orbitals are filled.", "Among the atoms of F, Vzz lies along 3 different directions.", "By Löwdin's projections, F's p orbital along the axis of Vzz holds 1.82 electrons, and the two across it 1.88 each on average. These counts move charge from anions to cations, so they compare only between sites with like neighbours, and to about 0.03 electron. In our tests an imbalance of under 0.2 electron followed the gradient poorly.", "The remaining notes are on the crystal's structure and ground state.", "The crystal's relaxation began in space group Fm-3m with 8 atoms in the primitive cell, and didn't keep that symmetry.", "The ground state's moments on plutonium are the spins alone, without the orbital moments that spin–orbit coupling brings. The real moments on plutonium, and their order, may be quite different, or they may vanish.", "Its Eu has a moment of about 6 μB, which marks it as trivalent, or nearly so. The real trivalent ion has no moment in its ground state, since its orbital moment, which is left out here, cancels its spin. r²SCAN+U also puts its one empty majority-spin 4f level at or just above the Fermi level, which closes any real gap or makes it far too narrow.", "The electrons with a U may settle in several states, and this is the lowest that a search found in this cell. An order of f orbitals can distort a crystal far more here than it really does.", "r²SCAN puts europium's filled 4f states too high, which often closes a gap, and then makes its magnetic order unreliable. In that functional the crystal's electrons nearly fill whole bands, so the real one may well be a semiconductor.", "Spin–orbit coupling takes the ground state's density of states at the Fermi level from 1.02 to 0.24 per eV per atom. So large a change may come from a sharp peak, and is then unreliable."]}, "run_times": {"this_property": ["r²SCAN+U single point with electric field gradients, 2 runs (8 atoms, spin-polarised): 63 s (1,024 k-points) and 2.2 min (13×13×13 k-mesh) on 16 vCPUs (Intel Xeon).", "r²SCAN+U single point (8 atoms, 8×8×8 k-mesh, spin-polarised): 54 s on 16 vCPUs (Intel Xeon).", "Together these used 66 vCPU-minutes."]}}